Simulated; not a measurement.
{"formula": "CrSbSe3", "space_group": "P2_1/m", "property": "orbital make-up of the electronic states", "method": {"name": "r²SCAN+rVV10, with Löwdin's projections of the states", "program": "our DFT code", "known_error": "In our tests on 61 crystals, our DFT code and VASP agreed within 0.05 eV on a centre and 1 point on a share nine times in ten, but another choice of orbitals often changes a share by 10 to 60% of itself, and typically moves a centre by 0.1 eV, or by 0.3 for an early metal's d and 0.7 for a metal's p."}, "notes": ["Our DFT code projects the states on free atoms' orbitals, made orthogonal by Löwdin's method, and our own script averages over energy, so counts and shares are approximate.", "A shell's centre is the mean energy of the middle 80% of its filled states, over all its element's atoms, and its marks are the means around their 10% and 90% points. Its count includes its share of the bonds, so a formally empty shell has one too.", "Energies are from the valence-band top, and states are counted down to −17 eV. A shell may have gaps between its marks, so its centre is a mean and needn't be a level. Weight in a distant band can pull a mark far out, and the centre too.", "The shares of the highest filled and the lowest empty state are means over any states that are degenerate with them. Those within 0.3 eV can differ, since a flatter band nearby can outweigh that state.", "The rest of the states lies in shells that aren't named, such as most elements' outer s, or in no orbital, as between the atoms. Most metals' empty p shells aren't projected on, so their neighbours' counts and shares take in part of that weight.", "These states are calculated without spin–orbit coupling, which would split Sb 5p and Se 4p.", "The remaining notes are on the crystal's structure and ground state.", "r²SCAN+rVV10 can choose the wrong magnetic order, or give one to a crystal that really has none."], "caution": "The crystal's structure or ground state is in some doubt; see the notes after the results.", "structure": {"cell": {"a": 6.75, "b": 3.789, "c": 9.477, "beta": 90.03}, "sites": [["Cr", "2e", 0.0733, 0.25, 0.3312], ["Sb", "2e", 0.4179, 0.25, 0.6987], ["Se", "2e", 0.0713, 0.25, 0.8242], ["Se", "2e", 0.3858, 0.25, 0.1601], ["Se", "2e", 0.7942, 0.25, 0.5121]], "relaxed_in": "r²SCAN+rVV10", "starting_structure": "a calculated one from the Alexandria database"}, "values": {"filled_shells": {"Cr 3d": {"electrons_per_atom": 4.7, "centre_eV": -2.79, "lower_mark_eV": -5.2, "upper_mark_eV": -1.6}, "Sb 5s": {"electrons_per_atom": 1.9, "centre_eV": -9.22, "lower_mark_eV": -14.3, "upper_mark_eV": -2.0}, "Sb 5p": {"electrons_per_atom": 2.5, "centre_eV": null, "lower_mark_eV": null, "upper_mark_eV": -2.1}, "Se 4p": {"electrons_per_atom": 4.5, "centre_eV": -3.58, "lower_mark_eV": -6.2, "upper_mark_eV": -1.6}}, "shares_within_0.3_eV_of_the_valence_band_top_percent": {"Se 4p": 62, "Cr 3d": 16, "Sb 5s": 11, "Sb 5p": 5, "the rest": 5}, "shares_within_0.3_eV_of_the_conduction_band_bottom_percent": {"Cr 3d": 43, "Se 4p": 32, "Sb 5p": 14, "Sb 5s": 2, "the rest": 9}, "shares_of_the_highest_filled_state_percent": {"Se 4p": 69, "Sb 5s": 17, "Cr 3d": 7, "Sb 5p": 4, "the rest": 3}, "shares_of_the_lowest_empty_state_percent": {"Cr 3d": 55, "Se 4p": 20, "Sb 5p": 12, "the rest": 13}, "other_spins_edge_below_the_valence_band_top_eV": 0.1, "other_spins_edge_above_the_conduction_band_bottom_eV": 0.71, "top_and_bottom_have_opposite_spins": true}, "ground_state": {"method": "r²SCAN+rVV10", "program": "our DFT code", "energy_above_hull_meV_per_atom": 46, "magnetic_order": "ferromagnetic", "kind_of_order_is_decided_in_this_method": false}, "notes_on_the_results": {"notes": ["Part of Sb 5p lies far down, among the s bands, which pull its lower mark down to −12.5 eV, and can pull its centre too, which comes out at −5.18 eV, so neither is given as a value.", "The remaining notes are on the crystal's structure and ground state.", "The crystal lies 46 meV per atom above another structure of this formula, one from the Materials Project in space group Pnma.", "The magnetic order is undecided, since the lowest states are too close to rank with confidence.", "The gap depends on the order: in r²SCAN+rVV10 and on the same k-points, another state, with opposed spins and no net moment, has a gap that is 0.22 eV wider.", "Calculated moments can open a gap as narrow as this crystal's in one that is really a metal, as r²SCAN's do in TaSe₂, though a real gap may also be wider."]}, "run_times": {"this_property": ["Our DFT code, r²SCAN+rVV10 single point with density of states (10 atoms, 120 k-points, 810-point k-mesh for the density of states, spin-polarised): 74 s on 16 vCPUs (AMD EPYC)."]}}